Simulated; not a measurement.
{"formula": "Gd2Si2O7", "space_group": "P2_1/c", "property": "altermagnetism and spin splitting", "method": {"name": "r²SCAN", "program": "dft", "known_error": "Its classing of a given order agreed with a second analysis for all 137 antiferromagnets in our tests, so it is as sure as the calculated order and structure."}, "notes": ["These values belong to the calculated collinear order, which may well not be the real one, and another order would have others.", "The remaining notes are on the crystal's structure and ground state.", "A crystal with this formula and space group has been made, but this one began from another, predicted structure, and needn't have the same arrangement of atoms.", "The gap in r²SCAN is typically 20 to 30% too narrow, by our tests.", "r²SCAN can choose the wrong magnetic order, or give one to a crystal that really has none."], "caution": "The crystal's structure or ground state is in some doubt; see the notes after the results.", "structure": {"cell": {"a": 4.71, "b": 11.03, "c": 5.668, "beta": 95.92}, "sites": [["Gd", "4e", 0.3861, 0.1499, 0.5933], ["Si", "4e", 0.1397, 0.6111, 0.3587], ["O", "2a", 0, 0, 0], ["O", "4e", 0.1177, 0.1999, 0.2468], ["O", "4e", 0.2922, 0.5526, 0.1379], ["O", "4e", 0.3741, 0.6815, 0.5389]], "relaxed_in": "r²SCAN", "starting_structure": "a calculated one from the Open Quantum Materials Database"}, "values": {"is_altermagnet": false, "largest_spin_moment_within_a_sphere_μB": 6.86, "best_other_order_less_best_altermagnet_meV_per_magnetic_atom": -0.8}, "ground_state": {"method": "r²SCAN", "program": "dft", "energy_above_hull_meV_per_atom": 9, "magnetic_order": "antiferromagnetic"}, "notes_on_the_results": {"notes": ["In the calculated order, spins are opposed in all of the Gd–Gd pairs at 3.59 Å and in all at 3.67 Å. The real crystal's pattern can be another.", "It isn't an altermagnet, since an inversion takes one spin's atoms to the other's, which makes the two spins' bands the same at every k-point. Of the orders that were searched, the best altermagnet lies 0.8 meV per Gd higher. That compares the best order of each sort on the structure and k-points of the search's rougher runs, and so leaves out what each gains by relaxing.", "The remaining notes are on the crystal's structure and ground state.", "The crystal lies 9 meV per atom above another structure of this formula, a measured one (COD 8103805) in space group P-1."]}}